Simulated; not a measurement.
{"formula": "NiAlAs", "space_group": "F-43m", "property": "optical response and colour of a metal", "method": {"name": "r²SCAN", "program": "dft", "known_error": "In our tests on 21 metals, its reflectance near 633 nm missed the measured one by 4 percentage points in the median, but by 19 to 28 in copper, TiN and AuAl₂, and in an earlier test by 38 in VN."}, "notes": ["The spectrum is that of independent particles, without local fields or spin–orbit coupling. The free electrons' damping isn't calculated, but taken as 0.1 eV. The transitions between bands are smeared by 0.1 eV, and their lifetimes, which would smooth peaks and dips, are left out.", "A reflectance is a flat surface's at normal incidence, and the colour is that of its mirror reflection in daylight. They and ε are means over polarisations. The film is free-standing and has that mean ε, and the sunlight is AM1.5G. The sphere is far smaller than the wavelength, and a value for a range is a mean over photon energy.", "The lowest plasmon is taken as the first energy at which ε₁ rises through zero with an ε₂ under 2, or under 5 if that zero is sharp. The strongest peak of energy loss can lie far higher. Over 8 eV ε₁ often grazes zero, so the plasmon can be many eV wide, and another zero could have counted. Its energy hasn't been tested against measurement."], "structure": {"cell": {"a": 5.616}, "sites": [["Ni", "4a", 0, 0, 0], ["Al", "4c", 0.25, 0.25, 0.25], ["As", "4d", 0.75, 0.75, 0.75]], "relaxed_in": "r²SCAN", "starting_structure": "a calculated one from the Open Quantum Materials Database"}, "values": {"unscreened_plasma_energy_of_free_electrons_eV": 3.66, "lowest_plasmon_eV": 18.99, "interband_onset_eV": null, "reflectance_percent": {"450 nm": 51, "550 nm": 46, "633 nm": 44, "650 nm": 44}, "permittivity_at_633_nm": {"ε1": 13, "ε2": 15}, "interband_ε2": {"0.5 eV": 6.6, "0.75 eV": 6.9, "1 eV": 8.3, "1.25 eV": 10, "1.5 eV": 17, "2 eV": 15, "3 eV": 26, "5 eV": 11}, "colour_CIELAB": {"L*": 73, "a*": 3, "b*": -6, "C*": 6}, "sunlight_absorbed_by_an_opaque_piece_percent": 54, "daylight_through_a_10_nm_film_percent": 25, "absorption_of_a_small_sphere_in_water_um2_per_um3": {"400 to 700 nm": 8.2, "700 to 1350 nm": 3.9}, "mean_interband_ε2_from_800_to_2500_nm": 9.6}, "ground_state": {"method": "r²SCAN", "program": "dft", "energy_above_hull_meV_per_atom": 81, "magnetic_order": "none"}, "notes_on_the_results": {"notes": ["The mean ε₁ first rises through zero at 0.76 eV, but with an ε₂ of 10 that is too damped to count as a plasmon. The lowest zero that is sharp, or has little loss, is the plasmon at 18.99 eV.", "Up to 8 eV, the mean ε₂ of the transitions between bands has local peaks of 29 at 2.9 eV and 19 at 5.8 eV. It is already over 1 at 0.3 eV, the lowest energy that is looked at, so no onset is given. A clear window, in which it stays under 1 just above the plasmon, is looked for only where the plasmon lies under 5 eV.", "Between 0.5 and 5 eV, a small sphere of it in water absorbs with its most prominent peak at 0.73 eV, where its cross-section for each volume is 7.4 μm² per μm³ and ε is −1.8 + 10i. By 5 eV that cross-section has risen further, to 41. The sphere's plasmon needs ε₁ near −3.5 and a small ε₂."]}, "run_times": {"this_property": ["r²SCAN single point with independent-particle optics (3 atoms, 11×11×11 k-mesh, 39 bands, k·p interpolation between the k-points): 10 s on 4 vCPUs (AMD EPYC)."]}}